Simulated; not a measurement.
{"formula": "Na3SbS4", "space_group": "P-42_1c", "property": "the electronic and static permittivities, Born charges and optical vibrations at Γ", "method": {"name": "the dielectric response, starting from the crystal as relaxed in r²SCAN0", "program": "our DFT code", "run_in": "r²SCAN0", "by_quantity": ["birefringence: r²SCAN0, of the electrons alone, at long wavelengths; in size", "refractive index: r²SCAN0, of the electrons alone, at long wavelengths"], "in_general": "Perturbation theory gives the electronic permittivity and, except in most magnets, the Born charges. Where it can't take the ground state's functional, another stands in. Harmonic vibrations give the ions' part. Against measurements, r²SCAN's electronic permittivity was typically 5% off (HSE06's 2%), at worst 31% high or 66% low, and the top frequency 3%. Across 120 crystals, r²SCAN's static permittivity was typically 4% off below 20, and 21% above. Our DFT code gives the electrons' response and force constants. A repeat uses VASP. Our own scripts take slopes where runs give only forces or Berry phases, impose symmetry and sum rules, find the modes, and apply Gonze and Lee's formulas.", "caveats": ["Our DFT code calculated the response to a field and the vibrations at Γ by perturbation theory in r²SCAN0, for the relaxed crystal. The force constants come from a coarser k-mesh than usual, and are corrected by the change that r²SCAN shows between the two. The field's k-mesh was a little too coarse. So the response is corrected by two thirds of the change that r²SCAN shows from that mesh to a converged one, since HSE06's electronic permittivity changed by about that share in our tests.", "Those differ slightly, which adds to the error of any difference between the runs, and can by itself fail a check."]}, "values": {"electronic_permittivity": 3.94, "static_permittivity": 12.4, "refractive_index": 1.984, "birefringence": 0.014, "lowest_optical_vibration_at_Γ_in_cm⁻¹": 27, "highest_vibration_at_Γ_without_the_longitudinal_shift_in_cm⁻¹": 412, "highest_vibration_at_Γ_with_the_longitudinal_shift_in_cm⁻¹": 423}, "structure": {"cell": {"a": 7.119, "c": 7.327}, "sites": [["Na", "2a", 0, 0, 0], ["Na", "4d", 0, 0.5, 0.0818], ["Sb", "2b", 0, 0, 0.5], ["S", "8e", 0.1689, 0.209, 0.3201]], "relaxed_in": "r²SCAN0", "starting_structure": "a measured one from the Crystallography Open Database"}, "notes_on_the_results": {"notes": ["Our DFT code calculated the response to a field and the vibrations at Γ by perturbation theory in r²SCAN0, for the relaxed crystal. The force constants come from a coarser k-mesh than usual, and are corrected by the change that r²SCAN shows between the two. The field's k-mesh was a little too coarse. So the response is corrected by two thirds of the change that r²SCAN shows from that mesh to a converged one, since HSE06's electronic permittivity changed by about that share in our tests. Uncorrected, its mean is 3.93.", "Electronic permittivity ε∞, with the ions held: 3.95 in the plane of a and b and 3.90 along c, with a mean of 3.94. Well below the gap and above the vibrations, the mean gives a refractive index of 1.984, and the birefringence is 0.014, with the lower index for a field along c.", "Born charges in e, as means over directions: Na1 +1.26, Na2 +1.18 (principal values +1.07, +1.09 and +1.37), Sb +3.05, S −1.67 (principal values −2.17, −1.43 and −1.40).", "Static permittivity, with the ions free and the cell held: 13.1 in the plane of a and b and 11.1 along c, with a mean of 12.4. Of the 8.48 that the ions add to the mean, 3.62 comes from the vibration at 58 cm⁻¹ (kinetic energy 84% Na), 1.26 from that at 201 cm⁻¹ (61% S and 31% Na) and 1.09 from that at 73 cm⁻¹ (84% Na). The polar vibrations' mean frequency, weighted by what each adds and taken over inverse squares, is 75 cm⁻¹.", "Optical vibrations at Γ, without the longitudinal shift, run from 27 to 412 cm⁻¹, and number 45. The lowest one's kinetic energy is 57% Na and 39% S, and the highest one's 73% S and 26% Sb. With the field that a long polar wave brings, the highest frequency in any direction is 423 cm⁻¹."]}, "run_times": {"this_calculation": ["Our DFT code, r²SCAN0 DFPT Γ-point phonons with their ground state (16 atoms, 3×3×3 k-mesh): 24 min on 32 vCPUs (Intel Xeon).", "Our DFT code, r²SCAN DFPT Γ-point phonons with their ground state, 2 runs (16 atoms): 31 s (3×3×3 k-mesh) and 59 s (48 k-points) on 16 vCPUs.", "Our DFT code, r²SCAN0 single point (16 atoms, 3×3×3 k-mesh): 30 s on 16 vCPUs (AMD EPYC).", "Our DFT code, r²SCAN0 DFPT permittivity and Born charges with their ground state (16 atoms, 3×3×3 k-mesh): 10 min on 32 vCPUs (AMD EPYC).", "Our DFT code, r²SCAN DFPT permittivity and Born charges with their ground state (16 atoms, 3×3×3 k-mesh): 49 s on 16 vCPUs (AMD EPYC).", "Our DFT code, r²SCAN DFPT permittivity and Born charges with their ground state (16 atoms, 48 k-points, further k-points of its own for the field's response): 17 s on 16 vCPUs (AMD EPYC).", "Together these used 19 vCPU-hours."]}}